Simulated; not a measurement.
{"formula": "Nb3Se5Cl7", "space_group": "P2_1/m", "property": "each d shell's own U and V, and the gap and moments with them", "method": {"name": "linear response for U and V, starting from the crystal as relaxed in r²SCAN+rVV10", "program": "dft", "settings": {"element": "Nb"}, "run_in": "PBEsol+U+V", "as_run": ["The DFT code calculated U and V by linear response in PBEsol, without spin and with no atom moved, and repeated that until they were self-consistent."], "by_quantity": ["band gap: PBEsol with its own U and V"], "in_general": "U, the repulsion within a d shell, and V, that with the ligands' p shells, come from their occupations' response to shifted levels, self-consistently in PBEsol, on the ground state's structure and magnetic order. A U belongs to its functional and orbitals, here the 2+ ions'. Gaps missed measured ones by 0.7 eV on average. A 3d oxide's valence top can be falsely O p, as in LiCoO₂. The DFT code calculates the states, their responses and each U and V. Our own scripts take means, gaps and orbitals' shares from its outputs, and the middle of any V that it gives only as a range.", "caveats": ["U and V are calculated, but the orbitals on which they act were chosen here partly for giving gaps nearer to some measured ones, perhaps including this crystal's."]}, "notes": ["The DFT code calculated U and V by linear response in PBEsol, without spin and with no atom moved, and repeated that until they were self-consistent."], "structure": {"cell": {"a": 7.62, "b": 12.661, "c": 8.093, "beta": 106.88}, "sites": [["Nb", "2e", 0.0958, 0.25, 0.018], ["Nb", "4f", 0.4769, 0.1096, 0.4405], ["Se", "2e", 0.0719, 0.25, 0.7322], ["Se", "4f", 0.2112, 0.5298, 0.3728], ["Se", "4f", 0.3131, 0.026, 0.6548], ["Cl", "2e", 0.2103, 0.25, 0.3713], ["Cl", "2e", 0.5547, 0.25, 0.6833], ["Cl", "2e", 0.6754, 0.25, 0.3525], ["Cl", "4f", 0.1078, 0.6171, 0.9613], ["Cl", "4f", 0.3526, 0.1169, 0.0984]], "relaxed_in": "r²SCAN+rVV10", "starting_structure": "a measured one from the Crystallography Open Database"}, "values": {"mean_U_by_linear_response_in_eV": 3.4, "mean_V_to_the_ligands_by_linear_response_in_eV": 0.35, "band_gap_by_PBEsol+U+V_in_eV": 1.8, "largest_moment_of_an_atom_by_PBEsol+U+V_in_μB": 0, "d_share_of_the_valence-band_top_by_PBEsol+U+V_in_%": 73}, "notes_on_the_results": {"notes": ["U: Nb1 3.35 and Nb2 3.43 eV. V: Nb–Cl 0.58 eV at 2.33 Å and 0.35 eV at 2.74 Å, with 0.35 to 0.46 eV at lengths between; Nb–Se 0.46 eV at 2.27 Å and 0.21 eV at 2.63 Å, with 0.18 to 0.23 eV at lengths between.", "Raising the d levels of one Nb atom drives electrons out of its shell at 0.773 per eV with the potential held, and at 0.204 once the other electrons have responded, on average over the Nb atoms. U is roughly the difference of those two rates' reciprocals.", "Occupations of the natural d orbitals, out of 1: Nb1, 3.30 electrons, 0.42, 0.36 × 2, 0.32, 0.19 of each spin; Nb2, 3.56 electrons, 0.57, 0.41, 0.31, 0.28, 0.22 of each spin.", "Band gap: U and V give 1.80 eV, the same U alone gives 1.71 eV, and plain PBEsol gives 0.92 eV.", "Within 0.3 eV of the k-mesh's band edges, the valence band is 73% Nb d, 16% Se p and 9% Cl p, and the conduction band 55% Nb d, 32% Se p and 8% Cl p. Here d is counted on the 2+ ions' orbitals."]}, "run_times": {"this_calculation": ["PBEsol+U+V self-consistent Hubbard parameters by DFPT with ground states and bands (30 atoms, 3 k-points, 3-point q-mesh): 7.9 min on 60 vCPUs (AMD EPYC)."]}}